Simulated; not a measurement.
{"formula": "Y6Ge2AsS3", "space_group": "C2/m", "property": "electric field gradients and quadrupole couplings", "method": {"name": "r²SCAN", "program": "dft", "known_error": "In our tests on 74 crystals, 83 quadrupole couplings of various elements lay typically 10% from the measured ones, and within 25% four times in five, though small ones can be far off."}, "notes": ["The gradients are for atoms at rest. Vzz is the tensor's principal value of largest size. A coupling is the size of eQVzz/h, for the isotope's tabulated quadrupole moment Q (Stone, IAEA, INDC(NDS)-0833, 2021). A site's number counts its element's sites in the structure's order."], "values": {"sites": {"Y1": {"Vzz_1e21_V_per_m2": 2.17, "asymmetry": 0.49}, "Y2": {"Vzz_1e21_V_per_m2": 1.14, "asymmetry": 0.07}, "Y3": {"Vzz_1e21_V_per_m2": -2.2, "asymmetry": 0.28}, "Ge": {"Vzz_1e21_V_per_m2": 0.76, "asymmetry": 0.14, "isotope": "73Ge", "quadrupole_coupling_size_MHz": 3.58, "highest_NQR_line_MHz": 0.596}, "As": {"Vzz_1e21_V_per_m2": 2.09, "asymmetry": 0.48, "Vzz_axis": "at 54° to its shortest bond (to Y)", "isotope": "75As", "quadrupole_coupling_size_MHz": 15.7, "highest_NQR_line_MHz": 8.16}, "S1": {"Vzz_1e21_V_per_m2": -1.62, "asymmetry": 0.05, "isotope": "33S", "quadrupole_coupling_size_MHz": 2.72, "highest_NQR_line_MHz": 1.36}, "S2": {"Vzz_1e21_V_per_m2": -1.63, "asymmetry": 0.02, "isotope": "33S", "quadrupole_coupling_size_MHz": 2.74, "highest_NQR_line_MHz": 1.37}}}, "structure": {"cell": {"a": 17.618, "b": 4.053, "c": 8.08, "beta": 102.98}, "sites": [["Y", "4i", 0.1668, 0, 0.0876], ["Y", "4i", 0.1675, 0, 0.5811], ["Y", "4i", 0.4978, 0, 0.7498], ["Ge", "4i", 0.3337, 0, 0.6675], ["As", "2a", 0, 0, 0], ["S", "2c", 0, 0, 0.5], ["S", "4i", 0.3347, 0, 0.1659]], "relaxed_in": "r²SCAN", "starting_structure": "a calculated one from the Alexandria database"}, "ground_state": {"method": "r²SCAN", "program": "dft", "energy_above_hull_meV_per_atom": 16, "magnetic_order": "none"}, "notes_on_the_results": {"notes": ["By Löwdin's projections, As's p orbital along the axis of Vzz holds 1.36 electrons, and the two across it 1.35 each on average. These counts move charge from anions to cations, so they compare only between sites with like neighbours, and to about 0.03 electron. In our tests an imbalance of under 0.2 electron followed the gradient poorly.", "At Y1, Y2, Y3, Ge, S1 and S2, a coarser mesh of k-points may change the gradient by up to a quarter, or by 0.04 × 10²¹ V/m² where it is small."]}, "run_times": {"this_property": ["r²SCAN single point with electric field gradients, 2 runs (12 atoms): 12 s (288 k-points) and 23 s (756 k-points) on 16 vCPUs (AMD EPYC).", "r²SCAN single point (12 atoms, 288 k-points): 17 s on 16 vCPUs (AMD EPYC).", "Together these used 14 vCPU-minutes."]}}